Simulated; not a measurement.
{"formula": "Rb2WOCl5", "space_group": "I4mm", "property": "relaxed structure and formation energy", "method": {"name": "r²SCAN+U+rVV10 (U = 3 eV on W)", "program": "dft", "known_error": "On oxides and halides with a U in our tests, it missed measured formation enthalpies by 0.03 eV per atom and volumes by 2% on average. Its competing phases and elements may have used any of our builds. Put on one zero, their energies agreed within 0.13 meV per atom in nine of ten, but about one magnetic run in fifty ended in another state."}, "notes": ["A learned potential took the relaxation's first steps, and DFT finished it. No distortion of lower symmetry was looked for, except any that an order of spins or orbitals brings, so the crystal may be unstable against one.", "The values with spin–orbit coupling rest on a further run, with no atom moved and the spins started along c. All the others leave it out.", "The hull is built from a list of measured and predicted phases of these elements, in the same method. Most of those were relaxed by a learned potential and then loosely by DFT, which in a few left the potential's cell as it was.", "The energies of the metals with a U, and of O₂, F₂ and Cl₂, each have a shift that is fitted to measured formation enthalpies.", "A label such as Cl1 counts that element's sites, in the structure's order.", "The formation energy is relative to bcc Rb, W's fitted energy, O₂'s fitted energy and Cl₂'s fitted energy.", "Our list of phases has no other structure of this formula, so none was compared.", "Its gap is called direct or indirect in the zone of the magnetic cell, which is twice as large as the crystal's primitive cell and folds its bands.", "The formation energy isn't corrected for spin–orbit coupling.", "The magnetic orders were compared without spin–orbit coupling, which is strong on W, and can change which is lowest.", "r²SCAN+U+rVV10 can choose the wrong magnetic order, or give one to a crystal that really has none.", "A U can give moments to a compound with one d electron that really has none, as it does the metal SrVO₃, and VO₂, whose ions really pair."], "caution": "Some of these results are doubtful; see the notes after them.", "values": {"formation_energy_eV_per_atom": -1.811, "energy_above_hull_meV_per_atom": 0, "band_gap_eV": 2.99, "gap_is_direct": true, "least_direct_gap_eV": 2.99, "density_g_per_cm3": 3.86, "volume_Å3_per_atom": 26.17, "magnetic_order": "antiferromagnetic", "kind_of_order_is_decided_in_this_method": true, "net_moment_μB_per_formula_unit": 0.0, "band_gap_with_spin_orbit_eV": 2.89, "dimensions_of_bonding": 3, "is_polar": true, "nearest_neighbours_Å": {"W–O": 1.71, "W–Cl": 2.41, "Rb–Cl": 3.45}, "neighbours": {"Rb": "10 Cl (4 at 3.45, 4 at 3.46 and 2 at 3.49 Å) and 2 O at 3.53 Å [RbCl₁₀O₂ cuboctahedron]", "W": "1 O at 1.71 Å and 5 Cl (4 at 2.41 and 1 at 2.53 Å) [WOCl₅ octahedron, uneven bonds, angles 85 to 95°]", "O": "1 W at 1.71 Å and 4 Rb at 3.53 Å", "Cl1": "1 W at 2.53 Å and 4 Rb at 3.49 Å", "Cl2": "1 W at 2.41 Å and 4 Rb (2 at 3.45 and 2 at 3.46 Å)"}, "lowest_mixture_of_other_formulas": [{"formula": "Rb2WCl6", "space_group": "Fm-3m", "share_of_atoms": 0.667, "formation_energy_eV_per_atom": -1.689, "structure_is_from": "the Materials Project"}, {"formula": "WO3", "space_group": "P2_1/c", "share_of_atoms": 0.148, "formation_energy_eV_per_atom": -2.194, "structure_is_from": "the Materials Project"}, {"formula": "RbCl", "space_group": "Pm-3m", "share_of_atoms": 0.111, "formation_energy_eV_per_atom": -2.226, "structure_is_from": "the Materials Project"}, {"formula": "RbCl3", "space_group": "Pnma", "share_of_atoms": 0.074, "formation_energy_eV_per_atom": -1.216, "structure_is_by_analogy": true}], "energy_above_that_mixture_meV_per_atom": -22}, "structure": {"cell": {"a": 6.98, "c": 9.671}, "sites": [["Rb", "4b", 0, 0.5, 0], ["W", "2a", 0, 0, 0.2283], ["O", "2a", 0, 0, 0.0518], ["Cl", "2a", 0, 0, 0.4902], ["Cl", "8c", 0.2426, 0.2426, 0.2513]], "relaxed_in": "r²SCAN+U+rVV10 (U = 3 eV on W)", "before_relaxation": {"source": "a calculated one from the Alexandria database", "space_group": "I4mm", "cell": {"a": 7.226, "c": 10.196}, "sites": [["Rb", "4b", 0, 0.5, 0], ["W", "2a", 0, 0, 0.2334], ["O", "2a", 0, 0, 0.0609], ["Cl", "2a", 0, 0, 0.4813], ["Cl", "8c", 0.238, 0.238, 0.252]]}}, "notes_on_the_results": {"notes": ["The RbCl in the mixture lies 5 meV per atom below its usual form, which is in space group Fm-3m (COD 9009736).", "The relaxed crystal is itself among the listed phases, one from Alexandria.", "Occupations of the d shells' natural orbitals, out of 1 for each spin, with U = 3 eV on W: W, majority 0.99, 0.43, 0.39, 0.35 × 2 and minority 0.40, 0.38, 0.30 × 2, 0.16.", "The electrons with a U may settle in several states, and this is the lowest that a search found in this cell.", "The gap in r²SCAN+U+rVV10 may be too narrow, but a U on Mo or W can also open a gap in a crystal that is really a metal."]}, "run_times": {"relaxation_and_ground_state": ["The learned potential PET-MAD, first guess at the structure, which DFT may not use (9 atoms): 16 s on 4 vCPUs (AMD EPYC).", "r²SCAN+U+rVV10 single point, 9 runs: from 8 s (9 atoms, 75 k-points, light settings) to 25 s (9 atoms, 192 k-points, spin-polarised) on 4 vCPUs (Intel Xeon), summing to 2.6 min.", "r²SCAN+U+rVV10 single point, 3 runs (18 atoms, spin-polarised): from 11 s (32 k-points, light settings) to 33 s (96 k-points) on 16 vCPUs (Intel Xeon), summing to 62 s.", "r²SCAN+U+rVV10 search for the lowest filling of the orbitals, 2 runs (spin-polarised, light settings): 18 s (9 atoms, 16 k-points) and 35 s (18 atoms, 8 k-points) on 4 vCPUs (Intel Xeon).", "r²SCAN+U+rVV10 relaxation (9 atoms, 75 k-points, spin-polarised, 6 steps): 15 s on 16 vCPUs (Intel Xeon).", "r²SCAN+U+rVV10 single point with band energies, 4 runs (18 atoms, spin-polarised): from 23 s (96 k-points, bands at 13 k-points) to 36 s (96 k-points, bands at 42 k-points) on 16 vCPUs (Intel Xeon), summing to 1.9 min.", "r²SCAN+U+rVV10+SOC single point with band energies, 2 runs (18 atoms, 16 k-points): 40 s (bands at 9 k-points) and 64 s (with a search for the band edges over many further k-points) on 16 vCPUs (Intel Xeon).", "Together these used 94 vCPU-minutes."]}}